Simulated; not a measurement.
{"formula": "LaCeBr6", "space_group": "P-6", "property": "refractive index and optical absorption", "method": {"name": "r²SCAN+U by independent particles, moved to HSE06's gap, without excitons, local fields, phonons or spin–orbit coupling", "program": "dft", "known_error": "We have no test on magnets, and in our tests on 54 other crystals with direct gaps over 1.2 eV, it missed the refractive index measured below the gap by 3% on average."}, "notes": ["Spin–orbit coupling, which is left out, splits a partly filled f shell, and may change the gap and this spectrum markedly.", "The onsets share the error of HSE06's gap. We have no test on such magnets, and in our tests on 44 magnetic insulators of 3d metals HSE06 missed the measured gap by 0.7 eV on average.", "The remaining notes are on the crystal's structure and ground state.", "In our tests on UO₂, CeO₂ and CeF₃, the gap in r²SCAN+U was about 1 to 3 eV too narrow (against the measured gaps in Chen and Kaltsoyannis, J. Phys. Chem. C 126, 11426, 2022; Lukens et al., Chemical Science, 2023; and Itoh et al., Journal of Luminescence, 2009).", "r²SCAN+U can choose the wrong magnetic order, or give one to a crystal that really has none."], "caution": "Some of these results are doubtful; see the notes after them.", "structure": {"cell": {"a": 8.078, "c": 4.472}, "sites": [["La", "1a", 0, 0, 0], ["Ce", "1d", "1/3", "2/3", 0.5], ["Br", "3j", 0.0565, 0.4224, 0], ["Br", "3k", 0.2797, 0.2469, 0.5]], "relaxed_in": "r²SCAN+U (U = 1 eV on Ce)", "starting_structure": "a calculated one from the Open Quantum Materials Database"}, "values": {"refractive_index_at_long_wavelengths": 1.9, "electronic_permittivity": 3.62, "refractive_index_at_589_nm": 1.94, "refractive_index_at_589_nm_by_polarisation": {"across c": 1.92, "along c": 1.97}, "birefringence_at_long_wavelengths": 0.049, "birefringence_at_589_nm": 0.053, "abbe_number": 38, "onset_of_direct_absorption_at_1_per_μm_eV": 4.97, "onset_above_band_gap_eV": 0.65, "onset_of_direct_absorption_at_10_per_μm_eV": 5.98, "direct_absorption_at_589_nm_per_μm": 0, "efficiency_of_an_ideal_solar_cell_0.5_μm_thick_by_direct_absorption_percent": 0.0}, "ground_state": {"method": "r²SCAN+U", "program": "dft", "energy_above_hull_meV_per_atom": 0, "magnetic_order": "ferromagnetic", "kind_of_order_is_decided_in_this_method": false}, "notes_on_the_results": {"notes": ["Every transition is moved up by 2.37 eV, which makes the least direct gap 4.38 eV, as in HSE06. The band gap in HSE06 is 4.32 eV, and without phonons nothing is absorbed between the two.", "The transition across r²SCAN+U's least direct gap, at Γ, is forbidden or nearly so: its Kane energy 2|p|²/m is under 0.01 eV. No transition at that point up to 3.0 eV higher has a mean Kane energy of 1 eV.", "Direct absorption that is under 1 per μm, but can still matter in a thick piece, begins at the least direct gap of 4.38 eV.", "Some polarisation reaches 1 per μm at 4.39 eV, but from 4.43 to 4.94 eV none does, and only at 5.02 eV do they all. By axis, it is first reached at 5.02 eV across c and 4.39 eV along c. In between, the strongest absorption falls back to 0.00 per μm, at 4.62 eV.", "Up to 11 eV, the mean ε₂, smoothed by 0.1 eV, has peaks of 0.31 at 5.2 eV and 7.7 at 9.1 eV.", "The shift exceeds the gap that it corrects, so the strength of the absorption near the edge is uncertain. Where that absorption is strong, the index is uncertain too, even at long wavelengths. In a magnet one shift for all transitions is crude, and those within an ion's own shell, which colour many such crystals, are missing. r²SCAN+U misplaces the f levels of La and Ce, so the transitions from or to them are unreliable.", "A weaker band lies below the main absorption, and the onset at 1 per μm may be either's.", "The remaining notes are on the crystal's structure and ground state.", "The magnetic order is undecided, since the lowest states are too close to rank with confidence.", "The gap depends on the order: in r²SCAN+U and on the same k-points, another state, with opposed spins and no net moment, has a gap that is 0.07 eV wider."]}, "run_times": {"this_property": ["HSE06 single point with band energies (8 atoms, 36 k-points, bands at 2 k-points, spin-polarised): 7.5 min on 16 vCPUs (Intel Xeon).", "r²SCAN+U single point with independent-particle optics, 2 runs (8 atoms, 162 k-points, spin-polarised): 3.7 min (1 k-point for the optics, 40 empty bands) and 21 min (69 empty bands, k·p interpolation between the k-points) on 4 vCPUs (Intel Xeon).", "Together these used 3.6 vCPU-hours."]}}